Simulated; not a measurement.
{"formula": "Ba6AsP2", "space_group": "C2/m", "property": "one free layer's structure and bands, and the energy to peel it off the crystal", "method": {"name": "r²SCAN+rVV10", "program": "dft", "known_error": "Layers with moments or a Hubbard U are all but untested against measurement, and in our tests of r²SCAN+rVV10 on others its exfoliation energies lay within the wide scatter of measurements for three crystals and 35% under the one measurement for a fourth, and of gapless layers only graphene has been compared, whose work function it put 0.3 eV too low."}, "notes": ["The layer's values leave out spin–orbit coupling.", "The free layer keeps the order of spins that it has within the crystal, and no other was tried.", "r²SCAN can give a metal moments that the real one lacks, so the layer's may be false, and so may the bands that it has with them.", "The crystal's spins or orbitals distort it. The bulk structure given here averages that out, but the layer keeps it, and its strain and contacts are counted from the distorted crystal.", "The layer was relaxed with about 14 Å of vacuum between its images, keeping its symmetry, and wasn't tested for distortions or unstable vibrations. Its cell is converged to about 0.3% by its stress, with any steps made between relaxations in fixed cells.", "The space group and the ground state are the bulk crystal's, as are the sizes of the errors in the later notes, though their warnings about the method hold for the layer too."], "caution": "Some of these results are doubtful; see the notes after them.", "values": {"exfoliation_energy_meV_per_Å2": 37.0, "exfoliation_energy_meV_per_atom": 235, "layer_band_gap_eV": 0.0, "layer_states_at_fermi_level_per_eV_per_atom": 0.76, "layer_work_function_eV": 2.89, "layer_magnetic_order": "ferromagnetic", "layer_net_moment_μB_per_formula_unit": 2.72, "layer_thickness_between_outermost_nuclei_Å": 3.49, "layer_strain_when_freed_percent": {"least": -1.4, "greatest": -0.7}, "layer_spacing_in_the_crystal_Å": 7.75, "shortest_contact_between_layers_Å": 4.99}, "structure": {"free_layer": {"layer_group_in_its_standard_setting": "c2/m11", "cell": {"a": 4.639, "b": 12.279, "gamma": 100.89}, "columns": ["element", "x", "y", "height_Å"], "atoms": [["Ba", 0.5579, 0.1157, -1.744], ["Ba", 0.2224, 0.4448, -1.718], ["Ba", 0.8863, 0.7726, -1.707], ["Ba", 0.1137, 0.2274, 1.707], ["Ba", 0.7776, 0.5552, 1.718], ["Ba", 0.4421, 0.8843, 1.744], ["As", 0.0, 0.0, 0.0], ["P", 0.6676, 0.3351, -0.011], ["P", 0.3324, 0.6649, 0.011]], "relaxed_in": "r²SCAN+rVV10"}, "bulk_crystal": {"cell": {"a": 20.663, "b": 4.704, "c": 9.394, "beta": 104.21}, "sites": [["Ba", "4i", 0.1611, 0, 0.1055], ["Ba", "4i", 0.1749, 0, 0.5693], ["Ba", "4i", 0.4918, 0, 0.7605], ["As", "2a", 0, 0, 0], ["P", "4i", 0.3334, 0, 0.6624]], "relaxed_in": "r²SCAN+rVV10", "starting_structure": "a calculated one from the Alexandria database"}}, "ground_state": {"method": "r²SCAN+rVV10", "program": "dft", "energy_above_hull_meV_per_atom": 30, "magnetic_order": "ferromagnetic"}, "notes_on_the_results": {"notes": ["Those differ slightly, which adds to the error of any difference between the runs, and can by itself fail a check.", "The shortest contact between the crystal's layers is Ba–Ba, which may be partly a chemical bond, unlike those in the van der Waals crystals of our tests.", "The remaining notes are on the crystal's structure and ground state.", "DFT often gives a metal weak moments that the real one lacks, so this one's may not be real.", "A distortion to a lower symmetry shifts atoms by up to 0.06 Å, which is averaged out in the structure that is given.", "The ground state's bands, in r²SCAN+rVV10, touch or overlap only slightly, and that functional can close a real gap."]}, "run_times": {"this_property": ["r²SCAN+rVV10 single point, 12 runs (9 atoms, 540 k-points, spin-polarised): 2.3 to 5.5 min each on 16 vCPUs (AMD EPYC), summing to 46 min.", "r²SCAN+rVV10 single point, 2 runs (9 atoms, 60 k-points, spin-polarised, cell with vacuum): 1.9 to 2.8 min each on 16 vCPUs (AMD EPYC).", "r²SCAN+rVV10 relaxation in a fixed cell, 5 runs (9 atoms, 60 k-points, spin-polarised, cell with vacuum): from 5.5 min (4 steps) to 11 min (5 steps) on 16 vCPUs (AMD EPYC), summing to 35 min.", "r²SCAN+rVV10 single point with band energies, 2 runs (9 atoms, 60 k-points, spin-polarised, cell with vacuum): 2.2 min (bands at 20 k-points) and 2.7 min (bands at 98 k-points) on 16 vCPUs (AMD EPYC).", "Together these used 24 vCPU-hours."]}}